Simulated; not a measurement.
{"material": "amorphous SiO₂/largely crystalline HfO₂ with an oxide layer of Nb, at 3.6×10¹⁴ cations/cm²", "family": "thinner and thicker dipole layers between amorphous silica and largely crystalline hafnia", "design": {"dopant": "Nb", "codopant": null, "share": 50, "cations": 4}, "added_cations_1e14_per_cm2": {"Nb": 3.63}, "method": "Learned potentials made this structure. NEP89 quenched the two films, and PET-MAD relaxed them, and then, with every mass set to 25 u, melted the middle of the stack at 5000 K, held it at 3200 K for 4.5 ps, cooled it to 1400 K in 9 ps and then to 100 K, and relaxed it. r²SCAN at 500 eV (PAW, Γ point, dipole correction) then relaxed it for up to 12 steps, towards 0.12 eV/Å. Atoms tagged 0 stayed where the potentials put them, and those tagged 2 moved as one body. The undoped stacks' and crystalline oxides' values were calculated beforehand in the DFT code, with the same PAW files. A threshold shift is the vacuum step of a blank, which is the same stack with a layer of HfO₂, less this stack's. The blank's layer has as many cations as this one. What HSE06 adds to the blank is taken from a blank with eight. No cell was tested for whether bonds still join the silica to the hafnia.", "check_against_measurements": "At this dose the method failed its check. With La, Al and Y, mean shifts from the blank were 0.165 V off, where predicting no shift gives 0.166, though the three came out in the measured order. From the stack with no layer, which wasn't the check's zero, they were 0.05 V off. The measured values were interpolated or scaled from other doses, and the other elements and quantities are unchecked at this one. No measured shift was compared for Nb.", "limits": "There is no silicon channel, gate metal or fixed charge, and the layer was put at the interface by hand. The potentials have no explicit long-range electrostatics. PET-MAD's energies favour large dipoles more than r²SCAN's do, so it probably exaggerates differences between layers. The slab's free faces can set its gap. The melt's height is fixed by an assumed volume for each oxide, which the added thickness mostly repeats.", "note": "This is one small glass. Its step scatters from glass to glass by 0.6 to 1.2 V, depending on the layer, so only the mean of many is a prediction. A state's shares are as the DFT code divides it among the atoms, and another division would give other shares.", "zero_of_the_shifts": "The blank only adds HfO₂ to HfO₂, which should shift nothing, yet its vacuum step lies 0.21 ± 0.05 V from that of the stack with no layer, for an unknown cause. So the zero of these shifts is unsure by about that much, and those from the blank were mostly more negative than the measured ones.", "threshold_shift_of_all_cells_V": {"mean": -0.245, "standard_error": 0.067, "cells": 128, "mean_from_the_stack_with_no_layer": -0.032}, "r2SCAN": {"vacuum_step_hafnia_less_silica_eV": -1.505, "slab_gap_eV": 3.26, "highest_filled_state_shares": {"O": 0.95, "Si": 0.0, "Hf": 0.05, "Nb": 0.0}, "lowest_empty_state_shares": {"O": 0.32, "Si": 0.01, "Hf": 0.04, "Nb": 0.63}, "threshold_shift_V": -0.36, "largest_force_left_eV_per_angstrom": 0.099, "dopants": {"Nb": {"effective_coordination_number": 4.62, "oxygen_bond_angstrom": 1.925, "share_of_its_oxygens_on_Si": 0.15, "share_of_its_oxygens_on_Hf": 0.85}}, "Si_O_Si_bridges": 46, "oxygens_on_one_Si": 4, "O_O_bonds": 0}, "structure_from_the_learned_potentials": {"cell_angstrom": [10.5, 10.5, 28.0], "elements": "O Si O O Si Si O O O O O Si O Si O Si O O Si O O O O Si Si O Si O Si O Si O O O Si Si O O Si O O O Si O Si O Si Si Si O O O Si Si O O O Si O O O O O O O Si O O O O O O O O O Hf Hf O O O O O O O O Hf O O O O O O O Hf O O O O O O Hf Hf O O O O Hf O Hf Hf O O O Hf Hf O O O O Hf O O O Hf O Hf O O O Hf Hf Hf O Hf O Hf O Hf Hf Hf Hf O O Hf O O O O O Nb O O Nb O Nb O Nb O", "tags": "10000011001001100010110110111100101010111001000100110000111000100000101021221112222212211222121221111221111112211112122111212222222222111122111111111111111111", "positions_angstrom": [[8.393, 9.272, 9.616], [5.124, 1.172, 6.191], [5.323, 3.706, 8.529], [8.865, 1.651, 5.894], [7.66, 2.62, 6.413], [10.136, 1.412, 6.864], [7.674, 0.838, 12.396], [3.83, 0.464, 10.291], [8.237, 4.099, 6.161], [4.528, 6.225, 8.535], [1.739, 7.712, 11.956], [8.641, 9.618, 8.021], [7.549, 8.554, 5.17], [3.73, 0.854, 11.866], [3.129, 2.41, 11.868], [0.167, 6.698, 8.555], [8.772, 8.165, 7.319], [3.753, 8.69, 8.996], [2.869, 10.0, 9.4], [9.89, 0.076, 7.743], [9.403, 4.55, 10.063], [5.143, 0.582, 12.625], [0.75, 8.021, 7.759], [9.382, 5.982, 10.85], [1.523, 9.348, 12.0], [2.434, 0.303, 8.055], [7.423, 8.295, 10.527], [8.024, 6.836, 10.987], [2.351, 3.613, 11.032], [3.275, 4.227, 9.869], [5.025, 7.752, 8.58], [9.002, 6.321, 5.351], [6.341, 1.782, 10.225], [10.246, 2.674, 7.893], [7.574, 2.026, 11.275], [6.013, 2.256, 8.726], [0.297, 9.788, 13.047], [3.163, 4.462, 7.132], [10.023, 3.072, 9.596], [2.034, 4.909, 12.016], [6.793, 9.033, 11.798], [3.552, 1.296, 5.811], [1.809, 5.321, 6.83], [2.733, 10.279, 12.583], [9.44, 5.14, 6.379], [1.423, 5.681, 8.383], [2.34, 0.419, 6.445], [1.247, 6.255, 12.502], [8.935, 7.883, 5.711], [7.305, 10.165, 7.297], [1.566, 9.689, 10.374], [7.076, 3.321, 12.164], [4.047, 4.688, 8.524], [1.264, 8.144, 6.21], [5.156, 1.198, 7.829], [0.493, 4.634, 6.109], [6.182, 7.884, 9.625], [6.54, 10.227, 12.875], [8.966, 2.105, 10.403], [9.471, 5.82, 7.857], [0.996, 1.225, 6.04], [10.416, 8.448, 5.306], [10.157, 5.9, 12.261], [2.024, 6.709, 5.963], [6.22, 2.295, 5.701], [6.49, 9.203, 6.249], [7.465, 2.416, 8.017], [5.609, 8.139, 7.104], [10.326, 7.046, 10.045], [2.268, 9.375, 5.923], [0.99, 3.011, 10.324], [5.518, 10.246, 5.514], [4.5, 5.012, 22.78], [1.011, 4.9, 15.915], [6.985, 10.261, 21.013], [8.46, 3.261, 22.4], [9.156, 7.03, 18.586], [3.129, 8.544, 18.952], [6.676, 4.678, 15.062], [1.735, 3.258, 21.014], [4.502, 8.51, 22.777], [6.982, 3.262, 21.017], [9.707, 3.27, 20.812], [4.503, 1.511, 22.777], [0.452, 10.309, 17.325], [5.87, 5.012, 21.307], [4.46, 10.263, 20.82], [5.815, 3.286, 17.26], [8.51, 3.155, 16.698], [1.735, 6.758, 21.016], [2.06, 1.506, 22.827], [9.755, 1.513, 22.766], [5.574, 8.451, 19.202], [0.621, 5.008, 21.299], [2.495, 6.644, 17.402], [7.314, 8.512, 22.828], [2.06, 5.006, 22.829], [0.438, 1.468, 19.238], [0.296, 8.511, 19.168], [5.711, 1.47, 19.053], [1.828, 1.424, 17.665], [0.624, 8.507, 21.297], [4.456, 6.763, 20.822], [3.175, 4.933, 19.048], [8.345, 5.096, 18.554], [0.439, 3.08, 17.439], [6.929, 1.608, 17.14], [2.887, 3.25, 17.233], [7.457, 8.965, 16.116], [0.625, 1.507, 21.296], [7.315, 1.51, 22.827], [8.708, 0.035, 16.115], [9.27, 5.257, 14.946], [9.542, 10.36, 18.743], [4.409, 3.231, 18.732], [2.06, 8.509, 22.828], [3.002, 10.275, 17.182], [6.984, 6.761, 21.018], [1.737, 10.259, 21.011], [10.169, 3.356, 15.522], [5.22, 6.508, 17.006], [9.065, 2.827, 13.964], [9.753, 5.013, 22.773], [9.397, 3.343, 18.705], [9.755, 8.51, 22.768], [8.461, 6.759, 22.401], [4.455, 3.266, 20.822], [9.708, 6.762, 20.812], [7.313, 5.011, 22.83], [3.206, 3.257, 22.406], [8.461, 10.26, 22.398], [5.872, 1.51, 21.306], [9.711, 10.262, 20.812], [3.207, 10.257, 22.403], [0.027, 7.097, 17.117], [6.691, 5.251, 17.095], [3.228, 1.485, 19.039], [4.272, 6.784, 18.72], [3.207, 6.757, 22.406], [5.873, 8.512, 21.305], [4.522, 10.161, 18.656], [0.587, 1.426, 15.268], [0.414, 4.994, 19.079], [1.694, 8.589, 17.571], [9.256, 8.32, 14.939], [7.849, 6.973, 16.835], [6.578, 1.844, 15.08], [1.27, 6.544, 14.087], [5.677, 5.054, 19.138], [1.78, 4.85, 17.696], [6.694, 9.532, 14.329], [1.272, 8.901, 15.46], [10.496, 10.102, 14.981], [8.311, 8.849, 18.344], [7.257, 3.22, 14.097], [8.362, 1.533, 18.665], [10.29, 6.697, 15.235], [6.091, 10.226, 17.105]]}, "structure_after_r2SCAN": {"cell_angstrom": [10.5, 10.5, 28.0], "elements": "O Si O O Si Si O O O O O Si O Si O Si O O Si O O O O Si Si O Si O Si O Si O O O Si Si O O Si O O O Si O Si O Si Si Si O O O Si Si O O O Si O O O O O O O Si O O O O O O O O O Hf Hf O O O O O O O O Hf O O O O O O O Hf O O O O O O Hf Hf O O O O Hf O Hf Hf O O O Hf Hf O O O O Hf O O O Hf O Hf O O O Hf Hf Hf O Hf O Hf O Hf Hf Hf Hf O O Hf O O O O O Nb O O Nb O Nb O Nb O", "tags": "10000011001001100010110110111100101010111001000100110000111000100000101021221112222212211222121221111221111112211112122111212222222222111122111111111111111111", "positions_angstrom": [[8.4, 9.246, 9.608], [5.124, 1.172, 6.191], [5.323, 3.706, 8.529], [8.865, 1.651, 5.894], [7.66, 2.62, 6.413], [10.136, 1.412, 6.864], [7.809, 0.785, 12.289], [3.938, 0.464, 10.253], [8.237, 4.099, 6.161], [4.528, 6.225, 8.535], [1.881, 7.653, 11.781], [8.641, 9.618, 8.021], [7.549, 8.554, 5.17], [3.869, 0.801, 11.844], [3.196, 2.336, 11.854], [0.167, 6.698, 8.555], [8.772, 8.165, 7.319], [3.753, 8.69, 8.996], [2.934, 10.03, 9.377], [9.89, 0.076, 7.743], [9.505, 4.524, 10.083], [5.278, 0.557, 12.632], [0.75, 8.021, 7.759], [9.429, 5.968, 10.848], [1.68, 9.288, 11.892], [2.434, 0.303, 8.055], [7.444, 8.25, 10.51], [8.048, 6.787, 10.981], [2.406, 3.526, 11.009], [3.294, 4.195, 9.857], [5.025, 7.752, 8.58], [9.002, 6.321, 5.351], [6.379, 1.787, 10.221], [10.246, 2.674, 7.893], [7.687, 1.973, 11.183], [6.013, 2.256, 8.726], [0.467, 9.773, 12.889], [3.163, 4.462, 7.132], [10.098, 3.044, 9.574], [2.07, 4.819, 11.979], [6.824, 8.991, 11.78], [3.552, 1.296, 5.811], [1.809, 5.321, 6.83], [2.927, 10.146, 12.507], [9.44, 5.14, 6.379], [1.423, 5.681, 8.383], [2.34, 0.419, 6.445], [1.373, 6.228, 12.395], [8.935, 7.883, 5.711], [7.305, 10.165, 7.297], [1.63, 9.73, 10.318], [7.367, 3.317, 12.069], [4.047, 4.688, 8.524], [1.264, 8.144, 6.21], [5.156, 1.198, 7.829], [0.493, 4.634, 6.109], [6.195, 7.846, 9.618], [6.691, 10.204, 12.848], [9.047, 2.029, 10.293], [9.471, 5.82, 7.857], [0.996, 1.225, 6.04], [10.416, 8.448, 5.306], [10.249, 5.945, 12.242], [2.024, 6.709, 5.963], [6.22, 2.295, 5.701], [6.49, 9.203, 6.249], [7.465, 2.416, 8.017], [5.609, 8.139, 7.104], [10.33, 7.06, 10.036], [2.268, 9.375, 5.923], [1.062, 2.922, 10.292], [5.518, 10.246, 5.514], [5.181, 4.994, 22.403], [1.949, 4.579, 15.396], [7.665, 10.243, 20.635], [9.14, 3.243, 22.022], [9.961, 6.877, 18.333], [3.77, 8.499, 18.581], [7.269, 4.716, 14.845], [2.415, 3.24, 20.636], [5.183, 8.492, 22.4], [7.662, 3.244, 20.64], [10.387, 3.252, 20.435], [5.183, 1.493, 22.4], [1.02, 10.261, 16.955], [6.55, 4.994, 20.93], [5.14, 10.245, 20.443], [6.507, 3.296, 16.994], [9.153, 3.025, 16.381], [2.415, 6.74, 20.639], [2.741, 1.488, 22.45], [10.435, 1.495, 22.388], [6.22, 8.473, 18.871], [1.302, 4.99, 20.922], [3.316, 6.659, 16.892], [7.995, 8.494, 22.451], [2.74, 4.988, 22.452], [1.052, 1.428, 18.848], [0.996, 8.451, 18.775], [6.332, 1.457, 18.727], [2.437, 1.411, 17.3], [1.305, 8.489, 20.919], [5.136, 6.745, 20.444], [3.862, 4.945, 18.563], [9.013, 5.012, 18.262], [1.082, 3.093, 17.084], [7.561, 1.537, 16.882], [3.544, 3.182, 16.885], [7.797, 8.78, 16.002], [1.305, 1.489, 20.918], [7.996, 1.492, 22.45], [9.11, -0.04, 16.145], [9.88, 5.112, 14.841], [10.09, 10.276, 18.349], [5.02, 3.208, 18.354], [2.741, 8.491, 22.45], [3.564, 10.234, 16.813], [7.664, 6.743, 20.64], [2.418, 10.241, 20.633], [10.842, 3.292, 15.146], [6.254, 6.875, 16.709], [9.625, 2.797, 13.628], [10.434, 4.996, 22.396], [10.064, 3.239, 18.352], [10.435, 8.492, 22.391], [9.141, 6.741, 22.023], [5.135, 3.248, 20.445], [10.388, 6.744, 20.434], [7.993, 4.993, 22.453], [3.886, 3.239, 22.029], [9.141, 10.242, 22.02], [6.552, 1.492, 20.928], [10.391, 10.244, 20.434], [3.887, 10.239, 22.026], [0.824, 6.85, 16.797], [7.413, 5.225, 16.842], [3.844, 1.444, 18.678], [4.993, 6.814, 18.316], [3.887, 6.739, 22.029], [6.553, 8.494, 20.928], [5.088, 10.159, 18.324], [1.108, 1.348, 14.956], [1.098, 5.039, 18.677], [2.356, 8.534, 17.172], [9.53, 8.423, 14.718], [8.769, 6.819, 16.451], [7.135, 1.815, 14.858], [1.482, 6.566, 13.958], [6.336, 5.116, 18.729], [2.447, 4.89, 17.18], [6.985, 9.499, 14.28], [1.638, 8.818, 15.129], [10.873, 10.086, 14.824], [8.962, 8.63, 18.14], [7.834, 3.218, 13.929], [8.976, 1.488, 18.438], [10.492, 6.787, 15.083], [6.586, 10.203, 16.87]]}, "run_times": ["melt and quench of 2 cells with the learned potential PET-MAD, 64 runs (158 atoms): 1,985 to 5,702 s each on 4 vCPUs (AMD EPYC, Intel Xeon).", "r²SCAN relaxation, 128 runs (158 atoms): 85 to 743 s each on 16 vCPUs (AMD EPYC, Intel Xeon).", "HSE06 single point, 4 runs (158 atoms): 402 to 542 s each on 16 vCPUs (AMD EPYC)."]}